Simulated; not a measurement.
{"material": "LaPt₂ on β-Ga₂O₃(100)", "family": "contacts to zinc oxide and gallium oxide", "design": {"semiconductor": "beta-Ga2O3", "face": "(100)", "contact": "LaPt2"}, "name": "LaPt₂ on β-Ga₂O₃(100)", "semiconductor": "beta-Ga2O3", "semiconductor_face": "(100)", "contact": "LaPt2", "contact_structure": "relaxed from COD 1523578", "contact_space_group": "Fd-3m", "spin": "none, so any magnetic order is left out", "terminating_element": null, "segregated_element": null, "method": "Periodic cells of alternating semiconductor and contact, each with two interfaces and its own orientation of the contact, which takes the strain. The learned potential PET-MAD chose each cell's endings and arrangement. The DFT code then relaxed all but the semiconductor's middle in r²SCAN (PAW, 480 eV). A barrier joins r²SCAN's Fermi level to the bulk's HSE06 band edges through the electrostatic potential in that middle. It and the interface energy are means of the cell's two interfaces. The interface energy is against the bulk semiconductor and the strained contact, whose strain energy is the learned potential's, at the chemical potentials given, which are in the middle of any range that is left free, and against the pure element for any added atoms. That with no reservoir has each cell at the potentials that favour it least, of those that the two crystals allow. A relaxation has settled once its forces are under 0.12 eV/Å and the next step promises under 0.03 eV, or once they are under 0.35 eV/Å and two steps have gained under 0.03 eV.", "check_against_measurements": {"summary": "This method failed its comparison with measurements on such contacts. Against published electron barriers of 28 contacts on ZnO and β-Ga₂O₃, it was 0.57 eV off (root mean square), and 0.28 eV too low on average. The difference between two contacts was 0.75 eV off, which is worse than the 0.25 eV of predicting none, as it makes barriers vary with the metal far more than measured ones do. Compounds and interface energies are unchecked. That comparison came before the search was made to favour stoichiometric faces, and a rerun of most of its cases was still worse than predicting none. The calculated gaps of ZnO and β-Ga₂O₃ are only 2.50 and 4.19 eV, against a measured 3.35 (as quoted in Allen's thesis, University of Canterbury, 2008) and 4.88 (as quoted by Mock et al., Physical Review B 96, 245205, 2017), so hole barriers are probably too low. So these values are this method's, and aren't known to be a real contact's.", "properties": {}}, "notes": ["every interface is clean and at 0 K; the search lets the outer 3 to 4 Å of each crystal mix, which for a reactive metal can take up most or all of the contact, as that may be only 11 Å thick", "the search is short and can miss the lowest arrangement, and the barriers have no image lowering or band bending", "the k-mesh is shifted to leave out the zone's centre, so states at a band's very edge aren't sampled; a negative barrier means that the Fermi level lies in the band, and its size is rough", "in choosing the cells, any more or less O than a stoichiometric face has was priced at whichever end of the semiconductor's range of chemical potentials favours it least"], "caution": "Some of these results are doubtful; see the notes after them.", "electron_barrier_eV": 0.19, "hole_barrier_eV": 4.0, "hse06_band_gap_eV": 4.19, "interface_energy_J_per_m2": -1.66, "interface_energy_with_no_reservoir_J_per_m2": 0.45, "values_are": "means over the cells", "cells_without_a_result": 0, "barrier_standard_error_eV": 0.27, "barrier_standard_error_is": "from the 0.27 eV by which such a contact's cells usually scatter", "chemical_potentials_against_the_elements_eV": {"Ga": -2.61, "O": -1.74, "La": -1.74, "Pt": -0.87}, "cells": [{"contact_face": "(111)", "contact_strains_percent": [5.0, -4.9], "area_angstrom2": 52.9, "formula": "Ga52La16O82Pt24", "electron_barrier_eV": 0.19, "hole_barrier_eV": 4.0, "interface_energy_J_per_m2": -1.66, "rough_electron_barriers_at_the_semiconductors_upper_and_lower_faces_from_the_field_in_its_middle_eV": [0.04, 0.34], "k_mesh": [6, 4, 1], "largest_force_eV_per_angstrom": 0.082, "relaxation_settled": true, "thickest_mixed_layer_angstrom": 2.6, "contact_atoms": 40, "contact_atoms_over_3.6_angstrom_from_the_semiconductors": 24, "structure_from_the_learned_potential": {"lattice_angstrom": [[0.0, 5.808, 0.0], [-9.115, 0.0, 0.0], [-1.265, 1.432, 44.089]], "species": ["Pt", "Pt", "Pt", "Pt", "Pt", "Pt", "La", "Ga", "Ga", "O", "La", "La", "O", "O", "O", "O", "O", "O", "Ga", "O", "Ga", "O", "O", "Ga", "Ga", "Ga", "Ga", "O", "O", "O", "O", "O", "O", "Ga", "Ga", "Ga", "Ga", "Ga", "Ga", "O", "O", "O", "O", "O", "O", "O", "O", "O", "O", "O", "O", "Ga", "Ga", "Ga", "Ga", "Ga", "Ga", "O", "O", "O", "O", "O", "O", "Ga", "Ga", "Ga", "Ga", "Ga", "Ga", "O", "O", "O", "O", "O", "O", "O", "O", "O", "O", "O", "O", "Ga", "Ga", "Ga", "Ga", "Ga", "Ga", "O", "O", "O", "O", "O", "O", "Ga", "Ga", "Ga", "Ga", "Ga", "Ga", "O", "O", "O", "O", "O", "O", "O", "O", "O", "O", "O", "Ga", "Ga", "Ga", "O", "Ga", "Ga", "Ga", "O", "O", "O", "O", "O", "O", "Ga", "Ga", "Ga", "Ga", "O", "O", "Ga", "O", "O", "Ga", "O", "O", "O", "O", "La", "La", "O", "O", "Ga", "Ga", "O", "O", "La", "La", "Pt", "Pt", "La", "Pt", "Pt", "Pt", "Pt", "Pt", "Pt", "La", "La", "Pt", "Pt", "La", "La", "Pt", "Pt", "Pt", "Pt", "Pt", "Pt", "La", "La", "Pt", "Pt", "La", "La"], "cartesian_positions_angstrom": [[-8.983, 3.18, -16.26], [-6.637, 1.798, -16.11], [-2.209, 1.72, -16.085], [-6.61, 4.672, -16.058], [-2.267, 4.703, -15.945], [-4.456, 0.384, -15.62], [-4.495, 3.316, -14.209], [-1.398, 3.178, -14.23], [-7.863, 3.641, -14.047], [-8.672, 5.325, -13.448], [-6.788, 0.648, -13.079], [-1.619, 0.406, -13.059], [-0.008, 2.537, -12.988], [-6.378, 3.021, -12.925], [-2.736, 2.701, -12.889], [-4.634, 1.582, -11.181], [-4.54, 4.282, -11.15], [-1.499, 4.323, -11.07], [-9.095, 2.93, -10.948], [-7.579, 1.546, -10.968], [-3.028, 2.932, -10.952], [-1.497, 1.509, -10.925], [-7.597, 4.276, -10.95], [-6.083, 3.021, -10.886], [-4.56, 0.052, -10.093], [-7.6, 0.001, -9.891], [-1.516, -0.047, -9.853], [-3.049, 2.901, -9.014], [-6.024, 0.026, -8.994], [-3.099, 0.036, -8.997], [-0.003, 2.912, -8.988], [-6.06, 2.893, -8.965], [-9.107, 0.058, -8.909], [-1.525, 2.895, -7.919], [-7.596, 2.908, -7.904], [-4.546, 2.916, -7.892], [-6.062, 5.73, -7.03], [-3.056, 5.731, -7.025], [-9.112, 5.716, -6.992], [-1.534, 4.518, -7.06], [-7.584, 4.516, -7.027], [-4.553, 4.505, -6.988], [-1.533, 1.334, -6.917], [-7.588, 1.337, -6.912], [-4.55, 1.34, -6.905], [-3.031, 0.149, -5.069], [-0.004, 0.148, -5.067], [-6.078, 0.15, -5.071], [-3.038, 2.77, -4.931], [0.0, 2.77, -4.931], [-6.076, 2.77, -4.931], [-1.519, 1.561, -4.864], [-7.596, 1.561, -4.864], [-4.557, 1.561, -4.864], [-3.038, 4.38, -4.054], [0.0, 4.38, -4.054], [-6.076, 4.38, -4.054], [-1.519, 4.423, -3.02], [-7.596, 4.423, -3.02], [-4.557, 4.423, -3.02], [-1.519, 1.426, -2.931], [-7.596, 1.426, -2.931], [-4.557, 1.426, -2.931], [0.0, 1.469, -1.897], [-6.076, 1.469, -1.897], [-3.038, 1.469, -1.897], [-1.519, 4.288, -1.087], [-7.596, 4.288, -1.087], [-4.557, 4.288, -1.087], [0.0, 3.079, -1.02], [-6.076, 3.079, -1.02], [-3.038, 3.079, -1.02], [0.0, 5.69, -0.913], [-6.076, 5.69, -0.913], [-3.038, 5.69, -0.913], [-1.519, 4.504, 0.913], [-7.596, 4.504, 0.913], [-4.557, 4.504, 0.913], [-1.519, 1.308, 1.02], [-7.596, 1.308, 1.02], [-4.557, 1.308, 1.02], [0.0, 0.099, 1.087], [-6.076, 0.099, 1.087], [-3.038, 0.099, 1.087], [-1.519, 2.918, 1.897], [-7.596, 2.918, 1.897], [-4.557, 2.918, 1.897], [0.0, 2.961, 2.931], [-6.076, 2.961, 2.931], [-3.038, 2.961, 2.931], [0.0, 5.772, 3.02], [-6.076, 5.772, 3.02], [-3.038, 5.772, 3.02], [-7.596, 0.006, 4.054], [-4.557, 0.006, 4.054], [-1.519, 0.006, 4.054], [0.0, 2.826, 4.864], [-6.076, 2.826, 4.864], [-3.038, 2.826, 4.864], [-7.596, 1.616, 4.931], [-4.557, 1.616, 4.931], [-1.519, 1.616, 4.931], [-7.619, 4.24, 5.076], [-4.554, 4.239, 5.071], [-1.498, 4.238, 5.073], [-6.092, 3.059, 6.881], [-3.024, 3.05, 6.892], [0.001, 3.031, 6.953], [-6.095, 5.676, 7.001], [-3.026, 5.655, 7.011], [-1.515, 4.445, 7.02], [-4.57, 4.468, 7.026], [-7.595, 4.454, 7.034], [-0.001, 5.665, 7.119], [-2.986, 1.466, 7.84], [-6.13, 1.484, 7.846], [-9.102, 1.473, 7.996], [-4.556, 1.487, 8.824], [-4.588, 4.308, 8.978], [-1.559, 4.308, 8.984], [-7.537, 4.328, 9.001], [-7.56, 1.527, 9.039], [-1.546, 1.506, 9.036], [0.004, 4.342, 9.884], [-3.071, 4.305, 9.972], [-6.059, 4.408, 10.067], [-4.597, 1.51, 10.663], [-9.07, 0.139, 10.876], [-3.191, 0.073, 11.006], [-1.524, 1.507, 11.001], [-6.003, 2.817, 11.083], [-5.974, 0.164, 11.104], [-7.539, 1.574, 11.058], [-3.117, 2.77, 11.093], [-0.007, 2.913, 11.131], [-1.61, 0.906, 12.861], [-7.699, 1.252, 12.994], [-8.849, 4.98, 13.026], [-3.626, 5.09, 13.281], [-1.791, 3.871, 13.896], [-7.283, 3.947, 14.361], [-1.659, 1.955, 14.402], [-7.595, 2.068, 14.643], [-3.247, 0.784, 14.947], [-4.069, 3.97, 15.708], [-6.248, 4.511, 16.351], [-1.823, 4.736, 16.309], [-0.448, 1.826, 16.471], [-6.847, 1.544, 16.863], [-3.902, 1.884, 16.891], [-1.68, 0.402, 18.884], [-1.639, 3.126, 18.815], [-3.829, 4.641, 19.038], [-6.051, 3.085, 19.072], [-8.424, 1.723, 19.074], [-6.049, 0.318, 19.136], [-8.456, 4.631, 20.052], [-3.845, 1.744, 20.616], [-5.449, 4.573, 21.29], [-0.943, 1.785, 21.288], [-7.082, 1.713, 21.851], [-2.38, 4.651, 21.718], [-4.79, 3.148, 23.55], [-0.22, 0.28, 23.48], [-4.772, 0.254, 23.491], [-0.233, 3.176, 23.545], [-7.072, 4.621, 23.442], [-2.496, 1.714, 23.596], [-7.167, 1.755, 25.262], [-2.499, 4.601, 25.116], [-4.177, 1.633, 25.804], [-8.577, 4.692, 25.699], [-5.643, 4.636, 26.331], [-1.159, 1.682, 26.902]]}, "structure_relaxed_in_r2scan": {"lattice_angstrom": [[0.0, 5.808, 0.0], [-9.115, 0.0, 0.0], [-1.273, 1.385, 44.086]], "species": ["Pt", "Pt", "Pt", "Pt", "Pt", "Pt", "La", "Ga", "Ga", "O", "La", "La", "O", "O", "O", "O", "O", "O", "Ga", "O", "Ga", "O", "O", "Ga", "Ga", "Ga", "Ga", "O", "O", "O", "O", "O", "O", "Ga", "Ga", "Ga", "Ga", "Ga", "Ga", "O", "O", "O", "O", "O", "O", "O", "O", "O", "O", "O", "O", "Ga", "Ga", "Ga", "Ga", "Ga", "Ga", "O", "O", "O", "O", "O", "O", "Ga", "Ga", "Ga", "Ga", "Ga", "Ga", "O", "O", "O", "O", "O", "O", "O", "O", "O", "O", "O", "O", "Ga", "Ga", "Ga", "Ga", "Ga", "Ga", "O", "O", "O", "O", "O", "O", "Ga", "Ga", "Ga", "Ga", "Ga", "Ga", "O", "O", "O", "O", "O", "O", "O", "O", "O", "O", "O", "Ga", "Ga", "Ga", "O", "Ga", "Ga", "Ga", "O", "O", "O", "O", "O", "O", "Ga", "Ga", "Ga", "Ga", "O", "O", "Ga", "O", "O", "Ga", "O", "O", "O", "O", "La", "La", "O", "O", "Ga", "Ga", "O", "O", "La", "La", "Pt", "Pt", "La", "Pt", "Pt", "Pt", "Pt", "Pt", "Pt", "La", "La", "Pt", "Pt", "La", "La", "Pt", "Pt", "Pt", "Pt", "Pt", "Pt", "La", "La", "Pt", "Pt", "La", "La"], "cartesian_positions_angstrom": [[-8.941, 3.184, -16.295], [-6.596, 1.833, -16.143], [-2.204, 1.722, -16.055], [-6.606, 4.649, -16.085], [-2.238, 4.734, -15.968], [-4.437, 0.369, -15.591], [-4.483, 3.323, -14.255], [-1.38, 3.224, -14.27], [-7.853, 3.701, -14.027], [-8.648, 5.388, -13.367], [-6.745, 0.692, -13.172], [-1.614, 0.456, -13.104], [-0.018, 2.62, -12.957], [-6.35, 3.07, -12.874], [-2.775, 2.696, -12.87], [-4.627, 1.593, -11.083], [-4.543, 4.279, -11.061], [-1.515, 4.295, -11.008], [-9.104, 2.936, -10.966], [-7.571, 1.552, -10.956], [-3.036, 2.925, -10.955], [-1.508, 1.514, -10.897], [-7.61, 4.248, -10.87], [-6.088, 3.014, -10.883], [-4.565, 0.048, -10.044], [-7.609, 0.013, -9.908], [-1.52, -0.042, -9.861], [-3.049, 2.899, -8.968], [-6.048, 0.033, -8.953], [-3.088, 0.035, -8.948], [-0.008, 2.896, -8.952], [-6.065, 2.899, -8.923], [-9.112, 0.046, -8.887], [-1.526, 2.899, -7.912], [-7.604, 2.914, -7.902], [-4.549, 2.918, -7.885], [-6.07, 5.725, -7.028], [-3.054, 5.725, -7.018], [-9.114, 5.714, -6.991], [-1.533, 4.506, -6.99], [-7.591, 4.508, -6.966], [-4.557, 4.504, -6.942], [-1.532, 1.334, -6.874], [-7.593, 1.338, -6.872], [-4.554, 1.338, -6.867], [-3.035, 0.158, -5.029], [-0.004, 0.158, -5.03], [-6.079, 0.159, -5.033], [-3.038, 2.77, -4.931], [0.0, 2.77, -4.931], [-6.076, 2.77, -4.931], [-1.519, 1.561, -4.864], [-7.596, 1.561, -4.864], [-4.557, 1.561, -4.864], [-3.038, 4.38, -4.054], [0.0, 4.38, -4.054], [-6.076, 4.38, -4.054], [-1.519, 4.423, -3.02], [-7.596, 4.423, -3.02], [-4.557, 4.423, -3.02], [-1.519, 1.426, -2.931], [-7.596, 1.426, -2.931], [-4.557, 1.426, -2.931], [0.0, 1.469, -1.897], [-6.076, 1.469, -1.897], [-3.038, 1.469, -1.897], [-1.519, 4.288, -1.087], [-7.596, 4.288, -1.087], [-4.557, 4.288, -1.087], [0.0, 3.079, -1.02], [-6.076, 3.079, -1.02], [-3.038, 3.079, -1.02], [0.0, 5.69, -0.913], [-6.076, 5.69, -0.913], [-3.038, 5.69, -0.913], [-1.519, 4.504, 0.913], [-7.596, 4.504, 0.913], [-4.557, 4.504, 0.913], [-1.519, 1.308, 1.02], [-7.596, 1.308, 1.02], [-4.557, 1.308, 1.02], [0.0, 0.099, 1.087], [-6.076, 0.099, 1.087], [-3.038, 0.099, 1.087], [-1.519, 2.918, 1.897], [-7.596, 2.918, 1.897], [-4.557, 2.918, 1.897], [0.0, 2.961, 2.931], [-6.076, 2.961, 2.931], [-3.038, 2.961, 2.931], [0.0, 5.772, 3.02], [-6.076, 5.772, 3.02], [-3.038, 5.772, 3.02], [-7.596, 0.006, 4.054], [-4.557, 0.006, 4.054], [-1.519, 0.006, 4.054], [0.0, 2.826, 4.864], [-6.076, 2.826, 4.864], [-3.038, 2.826, 4.864], [-7.596, 1.616, 4.931], [-4.557, 1.616, 4.931], [-1.519, 1.616, 4.931], [-7.619, 4.231, 5.047], [-4.557, 4.23, 5.044], [-1.504, 4.23, 5.045], [-6.093, 3.055, 6.854], [-3.029, 3.046, 6.866], [-0.007, 3.029, 6.917], [-6.097, 5.675, 6.952], [-3.031, 5.658, 6.961], [-1.522, 4.445, 7.025], [-4.572, 4.468, 7.026], [-7.6, 4.453, 7.032], [-0.008, 5.668, 7.058], [-2.993, 1.457, 7.839], [-6.138, 1.474, 7.84], [-9.113, 1.463, 7.988], [-4.564, 1.477, 8.795], [-4.589, 4.314, 8.949], [-1.571, 4.314, 8.965], [-7.553, 4.333, 8.967], [-7.573, 1.522, 8.995], [-1.551, 1.489, 9.003], [-0.005, 4.345, 9.89], [-3.083, 4.3, 9.986], [-6.068, 4.394, 10.047], [-4.596, 1.479, 10.65], [-9.075, 0.139, 10.853], [-3.212, 0.064, 10.99], [-1.527, 1.502, 11.014], [-6.008, 2.796, 11.021], [-6.006, 0.168, 11.035], [-7.552, 1.566, 11.08], [-3.124, 2.734, 11.03], [-0.013, 2.893, 11.078], [-1.59, 0.955, 12.838], [-7.702, 1.295, 12.979], [-8.861, 5.026, 13.085], [-3.642, 5.123, 13.413], [-1.782, 3.892, 13.862], [-7.353, 3.975, 14.396], [-1.647, 1.992, 14.396], [-7.618, 2.075, 14.682], [-3.308, 0.998, 14.846], [-4.037, 4.098, 15.692], [-6.254, 4.544, 16.41], [-1.731, 4.724, 16.399], [-0.45, 1.838, 16.464], [-6.804, 1.574, 16.88], [-3.883, 1.92, 16.906], [-1.67, 0.385, 18.871], [-1.619, 3.098, 18.807], [-3.824, 4.623, 19.034], [-6.08, 3.069, 19.092], [-8.418, 1.691, 19.045], [-6.082, 0.288, 19.15], [-8.451, 4.604, 20.195], [-3.849, 1.72, 20.638], [-5.401, 4.555, 21.261], [-0.912, 1.75, 21.267], [-7.039, 1.691, 21.913], [-2.371, 4.613, 21.687], [-4.748, 3.144, 23.525], [-0.203, 0.25, 23.433], [-4.738, 0.239, 23.459], [-0.212, 3.148, 23.52], [-7.046, 4.599, 23.372], [-2.471, 1.7, 23.589], [-7.156, 1.759, 25.368], [-2.421, 4.584, 25.109], [-4.186, 1.625, 25.779], [-8.514, 4.709, 25.637], [-5.564, 4.638, 26.244], [-1.155, 1.665, 26.907]]}}], "notes_on_the_results": {"notes": ["in cell 1 one or more of the contact's atoms have at least four O neighbours, as in their oxide, which the mixed layer's thickness can miss; the barrier is that of this reacted interface", "at electron barriers under 0.31 eV the Fermi level is inside r²SCAN's own conduction band, whose electrons may hold the barrier up", "in its cell the two crystals have mixed, so the interface isn't abrupt: the barrier there is that of the mixed layer found, and not of the contact's own crystal and face, and the interface energy includes the heat of that reaction, as far as this thin cell and short search let it go", "the search could add or remove atoms at the chemical potentials given, as if from a reservoir, and the interface energy includes what that gained; had the two crystals been their only source, with pure elements left over, the same cells would give 0.45 J/m², or less if those elements reacted in turn", "the valence edge is the highest level on the k-mesh, without spin–orbit coupling, so the gap and the hole barrier may be a little over this method's converged values"]}, "run_times": ["structure search with the learned potential PET-MAD (174 atoms): 658 s on 16 vCPUs (AMD EPYC).", "r²SCAN relaxation (174 atoms): 220 s on 16 vCPUs (AMD EPYC).", "r²SCAN single point (174 atoms): 2,608 s on 16 vCPUs (AMD EPYC)."]}